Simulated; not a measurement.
{"formula": "KC4N3", "space_group": "P-1", "property": "elastic stiffness", "method": {"name": "r²SCAN, from the stresses under strains of about 1% with the atoms relaxed, at 0 K", "program": "dft", "known_error": "In our tests of r²SCAN on semiconductors and insulators without moments, the bulk modulus was typically 6% from the measured one (167 crystals), and the shear modulus 4%, mostly too high (57)."}, "notes": ["The constants are the independent ones, in Voigt's notation, with x along a and y in the plane of a and b.", "The first three moduli are a polycrystal's, as Hill's means of Reuss's and Voigt's bounds, and they give the sound speeds and the Debye temperature. The hydrostatic bulk modulus is a single crystal's, in the limit of zero pressure. The minimum conductivity is Cahill's estimate of what vibrations alone would carry in the same solid fully disordered, at high temperature, and isn't the crystal's.", "An elastically stable crystal can still have unstable vibrations.", "The remaining notes are on the crystal's structure and ground state.", "The gap in r²SCAN is typically 20 to 30% too narrow, by our tests."], "caution": "Some of these results are doubtful; see the notes after them.", "structure": {"cell": {"a": 3.851, "b": 8.705, "c": 8.831, "alpha": 75.38, "beta": 87.81, "gamma": 90.58}, "sites": [["K", "2i", 0.2149, 0.3269, 0.1996], ["C", "2i", 0.342, 0.0324, 0.8003], ["C", "2i", 0.3347, 0.3114, 0.8032], ["C", "2i", 0.4218, 0.1921, 0.7295], ["C", "2i", 0.4249, 0.7661, 0.4218], ["N", "2i", 0.2786, 0.8985, 0.8546], ["N", "2i", 0.2639, 0.4139, 0.8611], ["N", "2i", 0.2972, 0.7316, 0.5476]], "relaxed_in": "r²SCAN", "starting_structure": "a calculated one from the Materials Project"}, "values": {"bulk_modulus_GPa": 11.1, "shear_modulus_GPa": 4.8, "young_modulus_GPa": 12.6, "poisson_ratio": 0.31, "elastically_stable": true, "elastic_constants_GPa": {"C11": 17.9, "C12": 10.6, "C13": 4.2, "C22": 35.6, "C23": 4.7, "C33": 18.9, "C44": 6.6, "C55": 3.3, "C66": 2.7, "C14": -0.2, "C15": -0.9, "C16": 0.4, "C24": 0.5, "C25": -0.7, "C26": -0.5, "C34": 0.4, "C35": -2.9, "C36": 0.7, "C45": -0.4, "C46": -2.2, "C56": -0.6}, "density_g_per_cm3": 1.5, "hydrostatic_bulk_modulus_GPa": 9.9, "bulk_modulus_bounds_GPa": [9.9, 12.4], "shear_modulus_bounds_GPa": [3.5, 6.0], "universal_anisotropy_index": 3.8, "bulk_over_shear_modulus": 2.32, "young_moduli_along_x_y_z_GPa": [14.2, 28.8, 15.5], "linear_compressibilities_along_x_y_z_per_TPa": [40.9, 10.3, 50.1], "longitudinal_sound_speed_km_per_s": 3.42, "transverse_sound_speed_km_per_s": 1.79, "mean_sound_speed_km_per_s": 2.0, "debye_temperature_K": 228, "minimum_lattice_thermal_conductivity_W_per_m_K": 0.57}, "ground_state": {"method": "r²SCAN", "program": "dft", "energy_above_hull_meV_per_atom": 278, "magnetic_order": "none"}, "notes_on_the_results": {"notes": ["The crystal is so anisotropic that its polycrystal's shear modulus, and what follows from that, is only a rough guide."]}, "run_times": {"this_property": ["r²SCAN relaxation in a fixed cell for the elastic constants, 13 runs (16 atoms, 72 k-points): from 7 s (4 steps) to 35 s (5 steps) on 16 vCPUs, summing to 4.1 min."]}}